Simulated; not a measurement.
{"material": "amorphous SiO₂/largely crystalline HfO₂ with an oxide layer of 50% Dy and 50% Zr, at 3.6×10¹⁴ cations/cm²", "family": "thinner and thicker dipole layers between amorphous silica and largely crystalline hafnia", "design": {"dopant": "Dy", "codopant": "Zr", "share": 50, "cations": 4}, "added_cations_1e14_per_cm2": {"Dy": 1.81, "Zr": 1.81}, "method": "Learned potentials made this structure. NEP89 quenched the two films, and PET-MAD relaxed them, and then, with every mass set to 25 u, melted the middle of the stack at 5000 K, held it at 3200 K for 4.5 ps, cooled it to 1400 K in 9 ps and then to 100 K, and relaxed it. r²SCAN in our DFT code at 500 eV (PAW, Γ point, dipole correction) then relaxed it for up to 12 steps, towards 0.12 eV/Å. Atoms tagged 0 stayed where the potentials put them, and those tagged 2 moved as one body. The undoped stacks' and crystalline oxides' values were calculated beforehand in our DFT code, with the same PAW files. A threshold shift is the vacuum step of a blank, which is the same stack with a layer of HfO₂, less this stack's. The learned potential is poor for open 4f shells, so it melted Y in place of Dy, and only the DFT relaxation tells the two apart. There Dy is trivalent, with its 4f electrons held in the core, so their levels are left out of the gap. The blank's layer has as many cations as this one. What HSE06 adds to the blank is taken from a blank with eight. No cell was tested for whether bonds still join the silica to the hafnia.", "check_against_measurements": "At this dose the method failed its check. With La, Al and Y, mean shifts from the blank were 0.165 V off, where predicting no shift gives 0.166, though the three came out in the measured order. From the stack with no layer, which wasn't the check's zero, they were 0.05 V off. The measured values were interpolated or scaled from other doses, and the other elements and quantities are unchecked at this one. Measured with Dy alone, in other stacks: about −0.25 V from a 1 nm cap, of which an unknown share reached the interface (Van Elshocht et al., Journal of Vacuum Science and Technology B 27, 209, 2009). No measured shift was compared for Zr.", "limits": "There is no silicon channel, gate metal or fixed charge, and the layer was put at the interface by hand. The potentials have no explicit long-range electrostatics. PET-MAD's energies favour large dipoles more than r²SCAN's do, so it probably exaggerates differences between layers. The slab's free faces can set its gap. The melt's height is fixed by an assumed volume for each oxide, which the added thickness mostly repeats.", "note": "This is one small glass. Its step scatters from glass to glass by 0.6 to 1.2 V, depending on the layer, so only the mean of many is a prediction. A state's shares are as our DFT code divides it among the atoms, and another division would give other shares.", "caution": "Some of these results are doubtful; see the notes after them.", "zero_of_the_shifts": "The blank only adds HfO₂ to HfO₂, which should shift nothing, yet its vacuum step lies 0.21 ± 0.05 V from that of the stack with no layer, for an unknown cause. So the zero of these shifts is unsure by about that much, and those from the blank were mostly more negative than the measured ones. This layer's mean shift is negative from the blank and positive from the stack with no layer, so the calculation doesn't show which way it moves a threshold.", "threshold_shift_of_all_cells_V": {"mean": -0.064, "standard_error": 0.065, "cells": 128, "mean_from_the_stack_with_no_layer": 0.15}, "r2SCAN": {"vacuum_step_hafnia_less_silica_eV": -1.608, "slab_gap_eV": 4.327, "highest_filled_state_shares": {"Si": 0.04, "O": 0.94, "Hf": 0.0, "Zr": 0.02, "Dy": 0.0}, "lowest_empty_state_shares": {"Si": 0.01, "O": 0.39, "Hf": 0.18, "Zr": 0.4, "Dy": 0.01}, "threshold_shift_V": 0.27, "largest_force_left_eV_per_angstrom": 1.056, "dopants": {"Dy": {"effective_coordination_number": 6.03, "oxygen_bond_angstrom": 2.321, "share_of_its_oxygens_on_Si": 0.54, "share_of_its_oxygens_on_Hf": 0.62}, "Zr": {"effective_coordination_number": 4.19, "oxygen_bond_angstrom": 2.013, "share_of_its_oxygens_on_Si": 0.56, "share_of_its_oxygens_on_Hf": 0.44}}, "Si_O_Si_bridges": 42, "oxygens_on_one_Si": 12, "O_O_bonds": 0}, "structure_from_the_learned_potentials": {"cell_angstrom": [10.5, 10.5, 28.0], "elements": "Si O O O O Si Si O O O Si O Si O O Si Si O Si Si O O O O O O O Si O O Si O O O O O O O Si O Si Si O O Si O Si O O O O Si O O O O Si O O O Si O O Si O O Si O O Si Si Si O O O O Hf O O Hf Hf O O O O O Hf O O O O O Hf O O O Hf O O O O O O Hf O O Hf Hf Hf O O O O O Hf O O Hf Hf Hf O O Hf O O Hf O O O O Hf Hf O O Hf O Hf O Hf Hf O Hf Hf O Zr O O Dy O Dy O O Zr O O", "tags": "11111010010010001101010101001101001111001001101010010010000111100101101111211121121112111212112221221111212212122111111222222121212211222212222211111111111", "positions_angstrom": [[0.519, 0.884, 11.11], [6.707, 9.023, 12.286], [4.687, 7.492, 12.036], [8.115, 1.084, 14.837], [7.75, 6.642, 12.872], [1.683, 9.349, 5.955], [9.143, 6.909, 9.629], [3.358, 4.165, 8.551], [4.925, 0.256, 5.713], [8.352, 8.023, 10.512], [9.61, 0.079, 6.14], [5.833, 0.377, 8.18], [4.33, 1.468, 11.245], [0.012, 7.313, 8.832], [5.95, 8.423, 5.383], [5.747, 9.278, 8.45], [8.888, 2.595, 9.872], [10.436, 4.245, 12.331], [7.364, 8.308, 6.228], [6.441, 3.599, 11.459], [2.105, 6.207, 7.799], [9.217, 8.711, 12.983], [8.967, 1.576, 5.962], [0.551, 10.371, 12.377], [4.511, 8.769, 7.504], [5.554, 8.775, 9.93], [7.072, 8.589, 7.811], [4.584, 9.181, 5.91], [1.112, 0.036, 9.827], [3.572, 1.819, 9.86], [1.116, 0.447, 8.26], [5.807, 2.158, 11.073], [8.209, 4.13, 6.652], [3.106, 8.949, 5.232], [7.089, 9.176, 15.347], [3.296, 5.227, 12.477], [10.101, 3.628, 9.624], [4.457, 10.359, 11.593], [8.014, 2.541, 6.884], [8.266, 6.064, 8.552], [6.739, 0.255, 15.227], [0.682, 6.831, 7.427], [0.907, 7.991, 6.349], [1.186, 8.156, 13.812], [5.279, 8.946, 11.504], [1.533, 2.036, 8.245], [9.617, 0.96, 15.477], [8.243, 2.182, 8.456], [1.548, 5.103, 10.232], [2.145, 10.183, 7.267], [6.48, 2.259, 6.476], [0.117, 9.307, 13.493], [10.131, 0.107, 7.697], [10.202, 5.732, 6.771], [7.865, 3.548, 10.727], [7.892, 6.78, 6.058], [8.597, 5.654, 7.002], [3.987, 2.076, 7.285], [8.492, 9.428, 5.82], [9.612, 5.946, 10.817], [0.088, 4.662, 10.773], [3.75, 6.335, 9.965], [9.465, 1.318, 10.692], [5.31, 1.259, 6.917], [0.48, 10.253, 5.261], [1.371, 2.15, 11.533], [3.064, 2.584, 8.483], [1.824, 7.797, 16.923], [5.584, 4.952, 11.185], [2.675, 5.5, 9.118], [4.29, 5.97, 11.468], [8.031, 8.074, 12.127], [0.106, 2.223, 15.33], [7.258, 5.407, 19.042], [2.012, 9.334, 20.954], [0.196, 0.146, 19.132], [7.318, 9.237, 17.537], [1.808, 0.165, 17.112], [9.01, 9.334, 20.953], [2.62, 7.555, 15.075], [1.802, 6.436, 18.568], [3.762, 9.008, 22.767], [3.721, 5.881, 19.01], [10.364, 10.085, 14.936], [3.747, 2.649, 18.026], [2.007, 1.361, 20.753], [10.481, 3.949, 16.601], [0.225, 5.388, 19.169], [1.853, 4.862, 17.1], [5.511, 4.082, 20.953], [6.222, 0.502, 16.81], [9.012, 4.086, 20.956], [5.654, 6.702, 18.701], [5.682, 3.191, 16.089], [3.76, 1.315, 22.707], [0.26, 6.567, 22.717], [3.762, 10.447, 21.236], [7.022, 2.735, 18.669], [7.261, 6.566, 22.712], [2.012, 4.086, 20.951], [0.36, 7.904, 18.948], [9.277, 0.349, 17.023], [3.845, 0.293, 19.132], [5.456, 1.461, 18.515], [0.264, 3.756, 22.766], [5.654, 8.066, 17.229], [5.51, 7.862, 22.343], [0.26, 10.449, 21.237], [7.264, 4.277, 17.175], [7.26, 3.756, 22.768], [3.808, 5.977, 15.353], [0.26, 9.01, 22.766], [9.008, 1.362, 20.756], [3.324, 3.311, 14.944], [3.819, 4.308, 16.622], [7.369, 5.266, 15.23], [5.509, 5.403, 17.186], [9.002, 1.683, 18.605], [9.087, 6.771, 18.684], [9.01, 7.862, 22.343], [9.012, 6.613, 20.759], [3.762, 6.566, 22.715], [5.51, 2.61, 22.342], [5.508, 1.361, 20.756], [0.26, 1.316, 22.709], [2.085, 1.387, 18.572], [7.259, 9.007, 22.767], [9.074, 5.348, 17.245], [5.508, 6.609, 20.759], [7.33, 0.176, 19.056], [9.011, 2.611, 22.342], [2.01, 7.863, 22.346], [0.381, 2.594, 18.291], [7.35, 7.908, 19.062], [0.261, 5.201, 21.244], [5.512, 9.332, 20.95], [3.762, 5.2, 21.241], [7.262, 1.315, 22.713], [0.368, 9.338, 17.508], [7.261, 5.198, 21.241], [2.01, 6.613, 20.762], [2.011, 2.611, 22.338], [7.262, 10.449, 21.239], [3.761, 3.757, 22.766], [8.562, 4.983, 13.689], [4.163, 8.562, 14.785], [3.826, 2.265, 12.584], [1.965, 3.526, 13.055], [6.76, 3.631, 13.092], [5.806, 7.23, 15.145], [8.726, 2.874, 16.919], [9.063, 8.255, 17.191], [5.156, 2.716, 14.193], [5.609, 0.826, 14.255], [10.168, 4.874, 14.837]]}, "structure_after_r2SCAN": {"cell_angstrom": [10.5, 10.5, 28.0], "elements": "Si O O O O Si Si O O O Si O Si O O Si Si O Si Si O O O O O O O Si O O Si O O O O O O O Si O Si Si O O Si O Si O O O O Si O O O O Si O O O Si O O Si O O Si O O Si Si Si O O O O Hf O O Hf Hf O O O O O Hf O O O O O Hf O O O Hf O O O O O O Hf O O Hf Hf Hf O O O O O Hf O O Hf Hf Hf O O Hf O O Hf O O O O Hf Hf O O Hf O Hf O Hf Hf O Hf Hf O Zr O O Dy O Dy O O Zr O O", "tags": "11111010010010001101010101001101001111001001101010010010000111100101101111211121121112111212112221221111212212122111111222222121212211222212222211111111111", "positions_angstrom": [[0.685, 1.255, 10.935], [6.889, 9.16, 12.265], [4.791, 7.638, 11.993], [8.789, 1.495, 14.41], [8.235, 7.149, 13.113], [1.683, 9.349, 5.955], [9.194, 6.827, 9.662], [3.358, 4.165, 8.551], [4.925, 0.256, 5.713], [8.431, 7.995, 10.484], [9.61, 0.079, 6.14], [5.833, 0.377, 8.18], [4.417, 1.57, 11.2], [0.012, 7.313, 8.832], [5.95, 8.423, 5.383], [5.747, 9.278, 8.45], [8.878, 2.703, 9.82], [10.466, 4.09, 12.272], [7.364, 8.308, 6.228], [6.429, 3.796, 11.352], [2.105, 6.207, 7.799], [9.637, 9.244, 12.503], [8.967, 1.576, 5.962], [1.001, 10.94, 12.298], [4.511, 8.769, 7.504], [5.662, 8.834, 9.949], [7.072, 8.589, 7.811], [4.584, 9.181, 5.91], [1.164, 0.113, 9.83], [3.562, 1.779, 9.842], [1.116, 0.447, 8.26], [5.81, 2.361, 10.906], [8.209, 4.13, 6.652], [3.106, 8.949, 5.232], [7.802, 9.568, 14.946], [3.393, 5.462, 12.42], [10.058, 3.747, 9.435], [4.61, 10.484, 11.582], [8.014, 2.541, 6.884], [8.266, 6.064, 8.552], [7.44, 0.63, 14.813], [0.682, 6.831, 7.427], [0.907, 7.991, 6.349], [1.59, 8.485, 13.345], [5.437, 9.086, 11.508], [1.533, 2.036, 8.245], [10.281, 1.37, 15.061], [8.243, 2.182, 8.456], [1.585, 5.191, 10.252], [2.145, 10.183, 7.267], [6.48, 2.259, 6.476], [0.566, 9.667, 13.143], [10.131, 0.107, 7.697], [10.202, 5.732, 6.771], [7.892, 3.66, 10.688], [7.892, 6.78, 6.058], [8.597, 5.654, 7.002], [3.987, 2.076, 7.285], [8.492, 9.428, 5.82], [9.707, 5.864, 10.886], [0.217, 4.503, 10.695], [3.755, 6.425, 9.876], [9.566, 1.518, 10.691], [5.31, 1.259, 6.917], [0.48, 10.253, 5.261], [1.412, 2.665, 11.127], [3.064, 2.584, 8.483], [2.462, 8.143, 16.271], [5.655, 5.164, 10.945], [2.675, 5.5, 9.118], [4.383, 6.146, 11.356], [8.336, 8.41, 12.074], [0.822, 2.598, 14.828], [8.044, 5.783, 18.569], [2.817, 9.749, 20.459], [0.994, 0.552, 18.633], [8.089, 9.677, 17.109], [2.574, 0.583, 16.588], [9.815, 9.749, 20.458], [3.178, 7.692, 14.436], [2.568, 6.907, 18.062], [4.567, 9.423, 22.272], [4.555, 6.233, 18.354], [10.943, 10.391, 14.618], [4.397, 3.157, 17.778], [2.812, 1.776, 20.258], [11.259, 4.408, 16.276], [1.01, 5.837, 18.679], [2.577, 5.338, 16.733], [6.316, 4.497, 20.458], [7.01, 0.94, 16.398], [9.817, 4.501, 20.461], [6.484, 7.112, 18.188], [6.21, 3.457, 15.972], [4.566, 1.73, 22.212], [1.065, 6.982, 22.222], [4.568, 10.862, 20.741], [7.778, 3.108, 18.257], [8.066, 6.981, 22.217], [2.817, 4.501, 20.456], [1.159, 8.356, 18.41], [10.007, 0.771, 16.588], [4.646, 0.708, 18.615], [6.104, 2.001, 17.961], [1.069, 4.171, 22.271], [6.345, 8.579, 16.849], [6.316, 8.276, 21.848], [1.065, 10.864, 20.742], [8.019, 4.554, 16.756], [8.065, 4.171, 22.273], [4.553, 6.32, 14.936], [1.065, 9.424, 22.271], [9.814, 1.777, 20.261], [3.71, 3.634, 14.897], [4.552, 4.847, 16.361], [8.39, 4.909, 14.782], [6.481, 5.959, 16.521], [9.783, 2.036, 18.182], [9.88, 7.207, 18.184], [9.815, 8.277, 21.848], [9.817, 7.028, 20.264], [4.567, 6.981, 22.22], [6.315, 3.025, 21.847], [6.314, 1.776, 20.261], [1.066, 1.731, 22.214], [2.832, 1.773, 18.1], [8.064, 9.422, 22.272], [9.842, 5.791, 16.756], [6.314, 7.024, 20.264], [8.242, 0.551, 18.608], [9.816, 3.026, 21.847], [2.815, 8.278, 21.851], [1.221, 3.026, 17.839], [8.129, 8.298, 18.615], [1.066, 5.616, 20.748], [6.317, 9.747, 20.455], [4.567, 5.614, 20.746], [8.067, 1.73, 22.218], [1.143, 9.752, 16.91], [8.066, 5.613, 20.746], [2.815, 7.028, 20.267], [2.816, 3.026, 21.843], [8.067, 10.864, 20.744], [4.566, 4.172, 22.271], [9.494, 5.483, 13.402], [4.622, 8.888, 14.319], [3.882, 2.319, 12.559], [2.124, 3.67, 13.099], [6.542, 3.939, 12.963], [6.367, 7.774, 14.747], [9.57, 3.257, 16.576], [9.8, 8.674, 16.732], [5.374, 2.834, 14.054], [6.204, 1.046, 13.904], [11.293, 5.306, 14.418]]}, "notes_on_the_results": {"known_limit": "Where our DFT code holds a lanthanide's 4f shell in the core, it uses pslibrary's PAW files with an added f projector. That projector was set by agreement with VASP, so a repeat in VASP isn't wholly independent. "}, "run_times": ["melt and quench of 2 cells with the learned potential PET-MAD, 64 runs (155 atoms): 1,913 to 5,503 s each on 4 vCPUs (AMD EPYC, Intel Xeon).", "r²SCAN relaxation in our DFT code, 128 runs (155 atoms): 96 to 713 s each on 16 vCPUs (AMD EPYC, Intel Xeon).", "HSE06 single point in our DFT code, 4 runs (155 atoms): 552 to 812 s each on 16 vCPUs (AMD EPYC)."]}